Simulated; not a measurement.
{"formula": "Ni15CuZn4", "space_group": "P4/mmm", "property": "orbital make-up of the electronic states", "method": {"name": "r²SCAN, with Löwdin's projections of the states", "program": "our DFT code", "known_error": "In our tests on 61 crystals, our DFT code and VASP agreed within 0.05 eV on a centre and 1 point on a share nine times in ten, but another choice of orbitals often changes a share by 10 to 60% of itself, and typically moves a centre by 0.1 eV, or by 0.3 for an early metal's d and 0.7 for a metal's p."}, "notes": ["Our DFT code projects the states on free atoms' orbitals, made orthogonal by Löwdin's method, and our own script averages over energy, so counts and shares are approximate.", "A shell's centre is the mean energy of the middle 80% of its filled states, over all its element's atoms, and its marks are the means around their 10% and 90% points. Its count includes its share of the bonds, so a formally empty shell has one too.", "In our tests against measurement (in arXiv:1505.05245 and arXiv:2007.11150), r²SCAN put the d states of Zn and Cd 1.6 to 3.2 eV too high.", "Energies are from the Fermi level, and states are counted down to −12 eV, or −17 for Zn 3d. A shell may have gaps between its marks, so its centre is a mean and needn't be a level. Weight in a distant band can pull a mark far out, and the centre too.", "Densities of states are of both spins, and are converged to about 5%, except beside narrow peaks and in dips. Those at the Fermi level are averaged over about 0.1 eV, so beside a steep edge they take in its tail.", "The rest of the states lies in shells that aren't named, such as most elements' outer s, or in no orbital, as between the atoms. Most metals' empty p shells aren't projected on, so their neighbours' counts and shares take in part of that weight.", "The remaining notes are on the crystal's structure and ground state.", "r²SCAN can give a metal moments that are too large, or that the real one lacks, and can choose the wrong order."], "structure": {"cell": {"a": 3.526, "c": 17.613}, "sites": [["Ni", "1a", 0, 0, 0], ["Ni", "2e", 0, 0.5, 0.5], ["Ni", "2g", 0, 0, 0.1985], ["Ni", "2g", 0, 0, 0.3995], ["Ni", "4i", 0, 0.5, 0.0982], ["Ni", "4i", 0, 0.5, 0.2989], ["Cu", "1c", 0.5, 0.5, 0], ["Zn", "2h", 0.5, 0.5, 0.1986], ["Zn", "2h", 0.5, 0.5, 0.3995]], "relaxed_in": "r²SCAN", "starting_structure": "a calculated one from the Alexandria database"}, "values": {"filled_shells": {"Ni 3d": {"electrons_per_atom": 8.9, "centre_eV": -1.89, "lower_mark_eV": -3.7, "upper_mark_eV": -0.6}, "Cu 3d": {"electrons_per_atom": 9.7, "centre_eV": -3.16, "lower_mark_eV": -4.4, "upper_mark_eV": -1.3}, "Zn 3d": {"electrons_per_atom": 10.0, "centre_eV": -7.29, "lower_mark_eV": -7.5, "upper_mark_eV": -6.5}}, "states_at_the_fermi_level_per_eV_per_atom": 0.69, "mean_states_per_eV_per_atom_in_ranges_from_the_fermi_level": {"−1.5 to 0 eV": 2.05, "−0.3 to 0 eV": 0.85, "0 to 0.3 eV": 0.65, "0 to 1.5 eV": 0.46}, "shares_at_the_fermi_level_percent": {"Ni 3d": 77, "Cu 3d": 2, "Zn 3d": 1, "the rest": 20}, "states_at_the_fermi_level_per_eV_per_atom_of_its_element": {"Ni 3d": 0.71, "Cu 3d": 0.29, "Zn 3d": 0.023}}, "ground_state": {"method": "r²SCAN", "program": "our DFT code", "energy_above_hull_meV_per_atom": 29, "magnetic_order": "ferromagnetic"}, "notes_on_the_results": {"notes": ["Within 1.5 eV of the Fermi level the density of states, per eV and atom and averaged over about 0.1 eV, is highest (2.69) at −1.30 eV. Within 1.5 eV of the Fermi level it is lowest (0.23) at +1.40 eV."]}, "run_times": {"this_property": ["Our DFT code, r²SCAN single point with density of states (20 atoms, 300 k-points, 1,444-point k-mesh for the density of states, spin-polarised): 3.5 min on 16 vCPUs (Intel Xeon)."]}}